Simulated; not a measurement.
{"formula": "CuGaCl4", "space_group": "Pna2_1", "property": "effective masses", "method": {"name": "r²SCAN without spin–orbit coupling or phonons, as the bare bands' conductivity masses, averaged over each edge's carriers at 300 K", "program": "The DFT code and BoltzTraP2 26.3.1", "known_error": "We have no test on bands as narrow as its holes', whose masses depend strongly on the functional, and whose real carriers often hop as small polarons, while in our tests the electrons' masses of 12 semiconductors were 8% off HSE06's."}, "notes": ["A carrier's mass is the harmonic mean over directions.", "The distance to the next band is the least at one k-point, among the states within 0.1 eV of the edge.", "A density-of-states mass gives the effective density of states at 300 K, and can lie under the conductivity mass where a band isn't parabolic.", "Values are capped at 50 mₑ. A heavier mass is only rough, and the interpolation's noise can make it far too light.", "The remaining notes are on the crystal's structure and ground state.", "r²SCAN puts Cu's and Ag's filled d levels too high, so such a compound's gap is typically 1 to 2 eV too narrow, and can close."], "values": {"electron_mass_mₑ": 0.55, "electron_masses_by_direction_mₑ": {"along c": 0.51, "along b": 0.56, "along a": 0.58}, "electron_density_of_states_mass_mₑ": 0.53, "effective_density_of_conduction_states_at_300_K_per_cm3": 9.7e+18, "conduction_bottom_at": "Γ", "distance_to_the_next_conduction_band_eV": 0.46, "hole_mass_mₑ": 30, "hole_masses_by_direction_mₑ": {"along a": 17, "along b": 48, "along c": "over 50"}, "hole_density_of_states_mass_mₑ": 20, "effective_density_of_valence_states_at_300_K_per_cm3": 2.2e+21, "valence_top_at": "Γ", "distance_to_the_next_valence_band_eV": 0.0}, "structure": {"cell": {"a": 12.838, "b": 7.704, "c": 6.152}, "sites": [["Cu", "4a", 0.1633, 0.0077, 0], ["Ga", "4a", 0.0872, 0.7578, 0.4958], ["Cl", "4a", 0.0744, 0.2516, 0.8801], ["Cl", "4a", 0.0924, 0.7578, 0.8529], ["Cl", "4a", 0.1644, 0.9933, 0.3745], ["Cl", "4a", 0.1665, 0.5248, 0.3737]], "relaxed_in": "r²SCAN", "starting_structure": "a calculated one from the Materials Cloud three-dimensional crystals database, as copied in the data set Massive Atomic Diversity"}, "ground_state": {"method": "r²SCAN", "program": "dft", "energy_above_hull_meV_per_atom": 0, "magnetic_order": "none"}, "notes_on_the_results": {"notes": ["Holes, whose edge lies at Γ: 16.8 mₑ along a, 47.9 along b and 52 along c, with a harmonic mean of 30.0. Their density-of-states mass, with all bands and valleys, is 19.8 mₑ. At the edge's own wavevector, the next band lies 0.04 eV lower. Among the states within 0.1 eV of the edge, that vertical distance falls to zero."]}, "run_times": {"this_property": ["r²SCAN single point with band energies, 5 runs (24 atoms, 18 k-points): from 16 s (bands at 24 k-points) to 1.8 min (bands at 320 k-points) on 16 vCPUs (AMD EPYC), summing to 4.9 min.", "r²SCAN single point with band energies (24 atoms, 18 k-points, bands at 8 k-points): 18 s on 4 vCPUs (AMD EPYC).", "BoltzTraP2, band interpolation and Boltzmann transport (24 atoms, 19 bands, 213 irreducible k-points): 10 s on 4 vCPUs (AMD EPYC).", "Together these used 81 vCPU-minutes."]}}